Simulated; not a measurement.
{"formula": "CaCr2O4", "space_group": "Pmmn", "property": "a calculation that gave no result", "of": {"calculation": "magnetocrystalline anisotropy", "settings": {"functional": "r2SCAN", "self-consistent": false}}, "method": {"name": "magnetocrystalline anisotropy, for the crystal as relaxed in r²SCAN+U (U = 1 eV on Cr)", "program": "dft"}, "notes": ["The remaining notes are on the crystal's structure and ground state.", "A real form can lie above another if it is made at high pressure or temperature. DFT can also misrank two forms, as r²SCAN puts rutile above anatase, and hcp Co above bcc.", "In our tests on oxides, the gap in r²SCAN with a U missed measured ones by 0.5 eV on average, and was about as often too wide as too narrow.", "r²SCAN+U can choose the wrong magnetic order, or give one to a crystal that really has none."], "structure": {"origin_choice": 2, "cell": {"a": 5.852, "b": 11.034, "c": 5.075}, "sites": [["Ca", "2a", 0.25, 0.25, 0.1488], ["Ca", "2b", 0.25, 0.75, 0.4619], ["Cr", "4c", 0, 0, 0], ["Cr", "4e", 0.25, 0.0088, 0.5101], ["O", "4e", 0.25, 0.0985, 0.8439], ["O", "4e", 0.25, 0.5881, 0.18], ["O", "8g", 0.0031, 0.6006, 0.6647]], "relaxed_in": "r²SCAN+U (U = 1 eV on Cr)", "starting_structure": "a measured one from the Crystallography Open Database"}, "ground_state": {"method": "r²SCAN+U", "program": "dft", "energy_above_hull_meV_per_atom": 11, "magnetic_order": "antiferromagnetic"}, "notes_on_the_results": {"notes": ["The anisotropy is not settled, since the spins' response to spin–orbit coupling comes out unstable. An unstable response may be the method's fault, or the calculated collinear order may be no minimum.", "The remaining notes are on the crystal's structure and ground state.", "The crystal lies 11 meV per atom above another structure of this formula, a measured one (COD 2002210) in space group Pnma."]}, "run_times": {"this_calculation": ["r²SCAN single point with force-theorem magnetic anisotropy, stopped by an error, 3 runs (56 atoms, 16 k-points, spin-polarised): 2.6 to 4.6 min each on 16 vCPUs (AMD EPYC), summing to 9.8 min."]}}